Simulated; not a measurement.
{"title": "HF replacing Cl on (*N)₂(*NH)SiCl, with a second HF as the proton's relay, on β-Si₃N₄(0001) with 6.0 Cl and 6.0 NH per nm²", "sort": "exchange of an end group", "process": "chemical etching, by neutral molecules or atoms in a vacuum, with no ions, light or solvent", "equation": "(*N)₂(*NH)SiCl + HF(g) + HF(g) → (*N)₂(*NH)SiF + HCl(g) + HF(g)", "notation": "A star marks an atom that is bound to the rest of the solid, a dot a dangling bond, and (g) one molecule or atom in the gas.", "surface": "β-Si₃N₄(0001) with 6.0 Cl and 6.0 NH per nm².", "molecules": ["HF, hydrogen fluoride"], "series": [{"series": "A molecule breaks one of a surface atom's bonds (the etchant: HF; the surface: β-Si₃N₄(0001) with 6.0 Cl and 6.0 NH per nm²; the site: 1; the bond: to Cl; the atom's end groups: Cl; the atom's bonds to the solid: 3)", "what_changes": "the proton's relay", "here": "HF"}, {"series": "A molecule breaks one of a surface atom's bonds (the etchant: HF; the proton's relay: HF; the atom's end groups: Cl; the atom's bonds to the solid: 3; the kind of bond: an end group's)", "what_changes": "the surface and its site", "here": "β-Si₃N₄(0001) with 6.0 Cl and 6.0 NH per nm²; site 1; (*N)₂(*NH)SiCl; bond to Cl"}], "method": {"slab": "The slab was cut from the bulk crystal, with five atomic planes. Its lowest layers are held at the bulk's places, and their cut bonds are capped with H. Its top was annealed with the learned potential PET-MAD-S 1.6, and r²SCAN+rVV10 then chose among several forms. For this record DFT relaxed all but the 60 held atoms of the slab's 141 (Si₄₅N₆₀H₂₇Cl₉), in a periodic cell of 13.16 by 13.16 Å at 120° (1.50 nm²) that is 25 Å high. The cell's sides and the held atoms' places were set beforehand, with our DFT code, another plane-wave PAW code.", "dft": "Plane-wave PAW DFT in VASP 6.6.1, with a cutoff of 500 eV, the Γ point alone, Gaussian smearing of 0.01 eV and a dipole correction. Each gas is one molecule in a box, at the same cutoff. The PAW datasets are VASP's Cl_h, F_GW_new, H_GW, N_GW_new and Si, whose projectors are applied in real space on slabs. Structures were converged on r²SCAN+rVV10's own forces, to 0.03 eV/Å unless a doubt says otherwise, by our optimiser, in which a learned potential only chooses the next point. Each energy is then a single point from a fresh start, with its total moment held at a whole number. Where a closed shell on a slab had orbitals that polarise easily, or a narrow gap, a start with opposed moments was tried too, and a triplet if that won, if the gap was narrow or, in r²SCAN+rVV10, if one atom had filled and empty levels close together. A molecule with a small gap was tried at other total moments. Other methods began from r²SCAN+rVV10's moments, and on a slab kept an open shell's total. The lowest state is given, and that search can miss a lower one. The values in HSE06-D3(BJ), rev-vdW-DF2 and RPBE are such single points on r²SCAN+rVV10's structures, and not those methods' own minima or saddles. RPBE has no dispersion term, so can put a state that dispersion binds, as it does a large adsorbed molecule, far too high. Short launches in RPBE start each run, seed its spins, and print the charges of r²SCAN+rVV10's orbitals, which they then hold still. Their energies and forces, of which VASP can warn, aren't used. HSE06's exact exchange is on VASP's coarser grid (PRECFOCK = Fast), which by an estimate puts about 1% of such cases off by 0.02 to 0.05 eV, or over 10% of a small value.", "search": "Paths were searched with the potential PET-MAD (PET-MAD-S 1.6, learned from r²SCAN without spin), with D3(BJ) added. From 1 choice of reacting atoms it relaxed 172 poses with the bonds half made, tried to climb from 23 of them to saddles, and drove the bonds from 16 other starts, and found 39 paths, repeats included. 6 of the lowest paths were then tried in DFT. The record gives one that runs downhill from the gas if there is one, and otherwise the lowest, preferring those without side reactions. Each saddle has a negative curvature in DFT, and was followed down on both sides. A lower path, or another reaction altogether, may exist. Any barrier between the gas and the path's start wasn't searched for in DFT. Beside those counts, a second search from 32 new starts, with another learned potential, offered DFT two further paths. The lowest product was also sought by a second search, from new starts. Adsorbed forms were then sought again, by 236 relaxations on PET-MAD, this time also keeping those in which a proton passes to a base. DFT relaxed none of the new forms.", "clusters": "A value “on a cluster” is the slab's in HSE06-D3(BJ), plus the named method's less HSE06-D3(BJ)'s on H8ClF2N3Si, which is cut from each structure around the reacting atoms, with H on its 5 cut bonds. A gas is its own cluster. Those runs are PySCF's, all-electron and scalar-relativistic (X2C), with density fitting and no counterpoise correction. The functionals are in x2c-TZVPPall with added diffuse functions, and the VV10 and rVV10 terms are evaluated on densities that were converged without them. CCSD(T) is on restricted Hartree–Fock orbitals in x2c-TZVPPall, with a frozen core, and without the empty natural orbitals that MP2 and HSE06 hardly fill. MP2 adds those orbitals and the step to x2c-QZVPPall with diffuse functions, without extrapolating. Whatever the cluster leaves out, such as most of a molecule's binding by dispersion, stays the hybrid's. As a test of the cut, the change from r²SCAN+rVV10 to HSE06-D3(BJ) in the barrier differs by 0.05 eV between cluster and slab, or 3% of that value. In six steps of deposition, ωB97M-V's values on a cluster lay a mean 0.07 eV (6%) from its values on the whole slab in our DFT code, mostly binding more, and 0.19 eV (25%) for one adsorption.", "zero_point_terms": "They are harmonic, from the vibrations of 10 atoms at and around the reacting bonds, with all the others held. DFT's are from central differences of 0.03 Å, which soften the turning of an X–H, so that a free H₂'s or HF's reads up to about 200i cm⁻¹. "}, "known_errors": ["Where 17 saddles from the same search were set against experiments, mostly for small molecules on silicon and metals, r²SCAN+rVV10's energy from the gas was off by 0.38 eV on average (70% of their mean size), and too low in 16. Against seven measured activation energies of eliminations from silanes, halodisilanes and germanes in the gas, r²SCAN+rVV10 with zero-point terms was off by 0.18 eV on average (8%), and missed our mark on the changes between like reactions (0.28 eV off, or about 100% of their mean size). On those molecules ωB97M-V (7%) and CCSD(T) (5%) met our marks. The highest step of one atom's removal didn't predict the measured activation energies of eight whole etches of Si and SiO₂, and missed our mark. Three of those, all by halogens or their atoms, had a stage for which no path to a stable product was found, and the other five were off by 0.8 eV on average (about 80%). These checks, and any counts of repeated searches, are from calculations in our DFT code, another code. The quickest 26 of 28 steps that were searched afresh in both codes had the same sort of outcome, though in one a search found only a part of the path. Their r²SCAN+rVV10 barriers and other energies differed by a mean 0.018 eV (under 2%), and by at most 0.05 eV but for two reaction energies (0.13 and 0.28 eV), whose searches probably found different products. The other 2 weren't compared.", "In a random 44 steps with a whole barrier, a harder search from another seed moved that by a mean 0.04 eV (3%), and lowered no highest saddle by over 0.05 eV, but in two it found only a barrier 0.3 or 0.5 eV (5 or 48%) higher. Of eight with a partial or stray path, it lowered one by 1.05 eV (75% of those barriers' mean). Of 11 with no barrier, it gave a saddle in one. ", "Energies are electronic ones, extrapolated to no smearing, with no zero-point, thermal or entropy terms and no spin–orbit coupling. They hold for this slab and coverage, and the slab's size wasn't varied for this case.", "A lower adsorbed form may still lie nearby. "], "reacting_bonds": {"mechanism_searched": "The reacting Si atom gains F, and the Cl atom from which it parts gains H. The proton goes by way of a second HF, which takes it and gives up one of its own.", "site_and_mechanism": "by a relay", "bonds_to_form": ["Si85–F142", "F144–H143", "Cl133–H145"], "bonds_to_break": ["F142–H143", "F144–H145", "Si85–Cl133"]}, "outcome": "One saddle was found on the path.", "values": [{"quantity": "barrier", "definition": "The energy of the saddle less that of the adsorbed complex. The path itself starts 0.08 eV above the latter, and no barrier between those two was calculated.", "eV": {"r²SCAN+rVV10": 1.56, "CCSD(T) on a cluster": 1.95, "HSE06-D3(BJ)": 1.78, "rev-vdW-DF2": 1.5, "RPBE": 1.97, "ωB97M-V on a cluster": 1.8}, "agreement": "The slab's 3 methods with dispersion span 0.28 eV, or 18% of r²SCAN+rVV10's value.", "zero_point_term_to_add_eV": {"r²SCAN+rVV10": -0.01}}, {"quantity": "saddle's energy from the gas", "definition": "The energy of the saddle less that of the reactants apart. It's negative where the saddle lies below the gas's level.", "eV": {"r²SCAN+rVV10": 0.95, "CCSD(T) on a cluster": 1.47, "HSE06-D3(BJ)": 1.26, "rev-vdW-DF2": 0.98, "RPBE": 1.82, "ωB97M-V on a cluster": 1.28}, "agreement": "The slab's 3 methods with dispersion agree on the sign, and span 0.31 eV, or 33% of r²SCAN+rVV10's value. RPBE, without dispersion, has the same sign as r²SCAN+rVV10.", "zero_point_term_to_add_eV": {"r²SCAN+rVV10": 0.11}}, {"quantity": "reverse barrier", "definition": "The energy of the saddle less that of the path's end.", "eV": {"r²SCAN+rVV10": 2.08, "CCSD(T) on a cluster": 2.45, "HSE06-D3(BJ)": 2.19, "rev-vdW-DF2": 1.97, "RPBE": 2.61, "ωB97M-V on a cluster": 2.26}, "agreement": "The slab's 3 methods with dispersion span 0.22 eV, or 11% of r²SCAN+rVV10's value.", "zero_point_term_to_add_eV": {"r²SCAN+rVV10": 0.03}}, {"quantity": "adsorption energy", "definition": "The energy of the adsorbed complex less that of the reactants apart. It's negative where the gas binds, before it reacts. Only places near the reacting sites were searched.", "eV": {"r²SCAN+rVV10": -0.61, "CCSD(T) on a cluster": -0.48, "HSE06-D3(BJ)": -0.52, "rev-vdW-DF2": -0.52, "RPBE": -0.15, "ωB97M-V on a cluster": -0.52}, "agreement": "The slab's 3 methods with dispersion agree on the sign, and span 0.09 eV, or 15% of r²SCAN+rVV10's value. RPBE, without dispersion, has the same sign as r²SCAN+rVV10.", "zero_point_term_to_add_eV": {"r²SCAN+rVV10": 0.12}}, {"quantity": "reaction energy", "definition": "The energy of the products apart less that of the reactants apart. It's negative where the step releases energy. The surface after was relaxed from this path's end, and may not be in its lowest form.", "eV": {"r²SCAN+rVV10": -0.63, "CCSD(T) on a cluster": -0.57, "HSE06-D3(BJ)": -0.46, "rev-vdW-DF2": -0.54, "RPBE": -0.74, "ωB97M-V on a cluster": -0.54}, "agreement": "The slab's 3 methods with dispersion agree on the sign, and span 0.17 eV, or 27% of r²SCAN+rVV10's value. RPBE, without dispersion, has the same sign as r²SCAN+rVV10.", "zero_point_term_to_add_eV": {"r²SCAN+rVV10": -0.03}}, {"quantity": "reaction energy before anything leaves", "definition": "The energy of the path's end less that of the reactants apart.", "eV": {"r²SCAN+rVV10": -1.13, "CCSD(T) on a cluster": -0.97, "HSE06-D3(BJ)": -0.93, "rev-vdW-DF2": -0.98, "RPBE": -0.79, "ωB97M-V on a cluster": -0.98}, "agreement": "The slab's 3 methods with dispersion agree on the sign, and span 0.20 eV, or 18% of r²SCAN+rVV10's value. RPBE, without dispersion, has the same sign as r²SCAN+rVV10.", "zero_point_term_to_add_eV": {"r²SCAN+rVV10": 0.08}}, {"quantity": "desorption energy of what leaves", "definition": "The energy of the products apart less that of the path's end. It includes the surface's relaxation afterwards, and no barrier to it was searched for.", "eV": {"r²SCAN+rVV10": 0.5, "CCSD(T) on a cluster": 0.41, "HSE06-D3(BJ)": 0.47, "rev-vdW-DF2": 0.45, "RPBE": 0.05, "ωB97M-V on a cluster": 0.44}, "agreement": "The slab's 3 methods with dispersion agree on the sign, and span 0.05 eV, or 10% of r²SCAN+rVV10's value. RPBE, without dispersion, has the same sign as r²SCAN+rVV10.", "zero_point_term_to_add_eV": {"r²SCAN+rVV10": -0.11}}], "rate_constants": {"about": "log₁₀ of rates in s⁻¹ over one saddle at one site, by harmonic transition-state theory. Each takes its method's energies, and r²SCAN+rVV10's quantum vibrations of the atoms that the zero-point terms cover, with those under 50 cm⁻¹ raised to that. The spread is that of the methods with dispersion. It isn't the whole error, since tunnelling, other paths, anharmonic motion and the other atoms' entropy are left out. None is given where a barrier is too low for the theory, or from a molecule that the method binds by under 3kT. They haven't been checked against measurements, and aren't rates of growth or etching.", "tables": [{"of": "From the adsorbed complex over the saddle. The molecule can desorb instead, so this doesn't rank gases by how readily they react.", "rates": [{"celsius": 25, "log10_per_second": {"r²SCAN+rVV10": -15.1, "CCSD(T) on a cluster": -21.7, "HSE06-D3(BJ)": -18.9, "rev-vdW-DF2": -14.2, "RPBE": null, "ωB97M-V on a cluster": -19.2}, "spread_in_decades": 7.5}, {"celsius": 250, "log10_per_second": {"r²SCAN+rVV10": -4.3, "CCSD(T) on a cluster": -8.1, "HSE06-D3(BJ)": -6.5, "rev-vdW-DF2": -3.8, "RPBE": null, "ωB97M-V on a cluster": -6.6}, "spread_in_decades": 4.3}, {"celsius": 600, "log10_per_second": {"r²SCAN+rVV10": 1.4, "CCSD(T) on a cluster": -0.9, "HSE06-D3(BJ)": 0.1, "rev-vdW-DF2": 1.7, "RPBE": null, "ωB97M-V on a cluster": 0.0}, "spread_in_decades": 2.6}]}, {"of": "Backwards from the path's end over the saddle. The molecule can desorb instead, so this doesn't rank gases by how readily they react.", "rates": [{"celsius": 25, "log10_per_second": {"r²SCAN+rVV10": -24.7, "CCSD(T) on a cluster": -30.9, "HSE06-D3(BJ)": -26.6, "rev-vdW-DF2": -22.8, "RPBE": null, "ωB97M-V on a cluster": -27.7}, "spread_in_decades": 8.1}, {"celsius": 250, "log10_per_second": {"r²SCAN+rVV10": -9.8, "CCSD(T) on a cluster": -13.3, "HSE06-D3(BJ)": -10.9, "rev-vdW-DF2": -8.7, "RPBE": null, "ωB97M-V on a cluster": -11.5}, "spread_in_decades": 4.6}, {"celsius": 600, "log10_per_second": {"r²SCAN+rVV10": -1.9, "CCSD(T) on a cluster": -4.1, "HSE06-D3(BJ)": -2.6, "rev-vdW-DF2": -1.3, "RPBE": null, "ωB97M-V on a cluster": -3.0}, "spread_in_decades": 2.8}]}]}, "notes": ["A separate search over sites and conformers found no product of this equation alone that lies more than 0.05 eV below this path's."], "states": {"about": "All of these are r²SCAN+rVV10's, unless a key names another method. An atom's number is its place in the cell, and a bonded neighbour is any atom within about 1.3 times the sum of the covalent radii, which at a saddle can be a mere contact. Energies count from the surface before the step, with any arriving gas far away. An imaginary wavenumber is from DFT's curvature along a direction that the optimiser's model gave, so its size is roughly a lower limit. Stiff vibrations are the harmonic ones above 1300 cm⁻¹, of the atoms around the reacting bonds alone. A slab's gap and edges are those of the whole thin slab at its k-points, surface states and underside included, so they aren't the material's own. Where a molecule has no bound empty level, its LUMO is a state of its box. The dipole is the whole cell's, and is positive where its positive end is on top. Bader's charges are from VASP's smooth valence density, in basins that critic2 found, and in tests lay up to 0.23 e from those of our DFT code (about 6% of Si's, and 10% of H's). ", "in_order": [{"state": "the surface before the step", "is": "a minimum", "lengths_Å": {"Si85–Cl133": 2.07}, "stiff_vibrations_per_cm": [3522], "bonded_neighbours_Å": {"Si85": "N99 1.69, N94 1.71, N79 1.73, Cl133 2.07", "Cl133": "Si85 2.07"}, "bader_charges_e": {"Si85": 3.06, "Cl133": -0.76}, "gap_eV": {"r²SCAN+rVV10": 4.57, "HSE06-D3(BJ)": 4.97}, "band_edges_from_the_vacuum_eV": {"r²SCAN+rVV10": {"highest_filled": -6.42, "lowest_empty": -1.85}, "HSE06-D3(BJ)": {"highest_filled": -7.06, "lowest_empty": -2.09}}, "dipole_e_Å": -1.08}, {"state": "the first arriving gas", "is": "a molecule of HF", "lengths_Å": {"F142–H143": 0.92}, "stiff_vibrations_per_cm": [4055], "bonded_neighbours_Å": {"F142": "H143 0.92", "H143": "F142 0.92"}, "bader_charges_e": {"F142": -0.77, "H143": 0.77}, "homo_lumo_gap_eV": {"r²SCAN+rVV10": 9.72, "HSE06-D3(BJ)": 10.73}}, {"state": "the second arriving gas", "is": "a molecule of HF", "lengths_Å": {"F144–H145": 0.92}, "stiff_vibrations_per_cm": [4055], "bonded_neighbours_Å": {"F144": "H145 0.92", "H145": "F144 0.92"}, "bader_charges_e": {"F144": -0.77, "H145": 0.77}, "homo_lumo_gap_eV": {"r²SCAN+rVV10": 9.72, "HSE06-D3(BJ)": 10.73}}, {"state": "the adsorbed complex", "is": "a minimum off the path, the lowest that was found with the gas whole, which may lie at another site", "energy_eV": -0.61, "lengths_Å": {"F144–H143": 1.74, "F142–H143": 0.94, "F144–H145": 0.94, "H145–Cl136": 2.3, "F142–Cl139": 3.16}, "stiff_vibrations_per_cm": [3492, 3717, 3787], "bonded_neighbours_Å": {"Cl136": "Si88 2.09", "Cl139": "Si91 2.06", "F142": "H143 0.94", "H143": "F142 0.94", "F144": "H145 0.94", "H145": "F144 0.94"}, "bader_charges_e": {"Cl136": -0.76, "Cl139": -0.76, "F142": -0.82, "H143": 0.8, "F144": -0.78, "H145": 0.76, "sum over the atoms from the gas": -0.04}, "gap_eV": {"r²SCAN+rVV10": 4.59, "HSE06-D3(BJ)": 5.0}, "dipole_e_Å": -1.38}, {"state": "the path's start", "is": "a minimum", "energy_eV": -0.53, "lengths_Å": {"Si85–F142": 4.23, "F144–H143": 1.65, "Cl133–H145": 2.21, "F142–H143": 0.94, "F144–H145": 0.94, "Si85–Cl133": 2.08}}, {"state": "the saddle", "is": "a saddle", "energy_eV": 0.95, "lengths_Å": {"Si85–F142": 2.05, "F144–H143": 1.32, "Cl133–H145": 1.78, "F142–H143": 1.03, "F144–H145": 1.01, "Si85–Cl133": 2.36}, "angles_deg": {"H143–F142–Si85": 118, "Cl133–Si85–F142": 73, "F142–H143–F144": 169, "H145–F144–H143": 86, "F144–H145–Cl133": 151, "Si85–Cl133–H145": 101}, "stiff_vibrations_per_cm": [1380, 2069, 2688, 3515], "bonded_neighbours_Å": {"Si85": "N99 1.70, N94 1.71, N79 1.76, F142 2.05, Cl133 2.36", "Cl133": "Si85 2.36", "F142": "H143 1.03, Si85 2.05", "H143": "F142 1.03", "F144": "H145 1.01", "H145": "F144 1.01"}, "bader_charges_e": {"Si85": 3.04, "Cl133": -0.68, "F142": -0.84, "H143": 0.77, "F144": -0.76, "H145": 0.71}, "gap_eV": {"r²SCAN+rVV10": 4.39, "HSE06-D3(BJ)": 4.97}, "dipole_e_Å": -1.02}, {"state": "the path's end", "is": "a minimum", "energy_eV": -1.13, "lengths_Å": {"Si85–F142": 1.62, "F144–H143": 0.94, "Cl133–H145": 1.29, "F142–H143": 1.65, "F144–H145": 1.96, "Si85–Cl133": 4.52}, "stiff_vibrations_per_cm": [2824, 3507, 3715], "bonded_neighbours_Å": {"Si85": "F142 1.62, N99 1.68, N94 1.70, N79 1.71", "Cl133": "H145 1.29", "F142": "Si85 1.62", "H143": "F144 0.94", "F144": "H143 0.94", "H145": "Cl133 1.29"}, "bader_charges_e": {"Si85": 3.15, "Cl133": -0.36, "F142": -0.86, "H143": 0.81, "F144": -0.82, "H145": 0.36}, "gap_eV": {"r²SCAN+rVV10": 4.59, "HSE06-D3(BJ)": 4.97}, "dipole_e_Å": -1.36}, {"state": "the surface after the step", "is": "a minimum", "lengths_Å": {"Si85–F142": 1.6}, "stiff_vibrations_per_cm": [3519], "bonded_neighbours_Å": {"Si85": "F142 1.60, N99 1.69, N94 1.71, N79 1.72", "F142": "Si85 1.60"}, "bader_charges_e": {"Si85": 3.16, "F142": -0.86}, "gap_eV": {"r²SCAN+rVV10": 4.59, "HSE06-D3(BJ)": 4.97}, "band_edges_from_the_vacuum_eV": {"r²SCAN+rVV10": {"highest_filled": -6.41, "lowest_empty": -1.82}, "HSE06-D3(BJ)": {"highest_filled": -7.06, "lowest_empty": -2.09}}, "dipole_e_Å": -1.08}, {"state": "the first leaving gas", "is": "a molecule of HCl", "lengths_Å": {"Cl133–H145": 1.28}, "stiff_vibrations_per_cm": [2972], "bonded_neighbours_Å": {"Cl133": "H145 1.28", "H145": "Cl133 1.28"}, "bader_charges_e": {"Cl133": -0.29, "H145": 0.29}, "homo_lumo_gap_eV": {"r²SCAN+rVV10": 7.8, "HSE06-D3(BJ)": 8.31}}, {"state": "the second leaving gas", "is": "a molecule of HF", "lengths_Å": {"F144–H143": 0.92}, "stiff_vibrations_per_cm": [4043], "bonded_neighbours_Å": {"H143": "F144 0.92", "F144": "H143 0.92"}, "bader_charges_e": {"H143": 0.76, "F144": -0.76}, "homo_lumo_gap_eV": {"r²SCAN+rVV10": 9.72, "HSE06-D3(BJ)": 10.73}}]}, "structures": {"about": "Positions in Å of the reacting groups and the atoms that hold them, with the vacuum along +z. The minima and saddles are r²SCAN+rVV10's. The slab is periodic in its plane, so two bonded atoms may be printed a cell apart.", "the path's start": "N79 1.97 1.38 11.56; Si85 1.49 2.24 12.98; N94 2.19 3.79 13.08; N99 -0.17 2.44 12.89; Cl133 1.76 1.36 14.84; F142 4.38 -0.03 15.06; H143 4.39 0.61 15.76; F144 4.06 1.95 16.66; H145 3.28 2.20 16.22", "the saddle": "N79 1.96 1.39 11.61; Si85 1.51 2.19 13.11; N94 2.23 3.74 13.14; N99 -0.16 2.42 12.89; Cl133 0.96 1.86 15.38; F142 3.06 1.12 13.94; H143 3.39 1.41 14.87; F144 3.58 1.83 16.10; H145 2.57 1.97 16.14", "the path's end": "N79 2.00 1.39 11.52; Si85 1.55 2.22 12.94; N94 2.19 3.79 13.09; N99 -0.13 2.37 12.92; Cl133 0.33 2.33 17.29; F142 2.03 1.39 14.24; H143 2.85 1.79 15.62; F144 3.34 2.01 16.38; H145 1.62 2.33 17.27"}, "notes_on_the_results": {"doubts": ["The crystal's own narrow channels run straight through the slab, to its held back. Its lowest empty level lies at its back."]}, "run_times": ["search for the step's paths with the learned potential PET-MAD and D3(BJ) (145 atoms): 4,108 s on 16 vCPUs (AMD EPYC).", "starts for a second search with the learned potential PET-MAD and D3(BJ) (145 atoms): 512 s on 8 vCPUs (AMD EPYC).", "searches for saddles and their ends with a learned potential, and not DFT (145 atoms): 167 s on one shared H100.", "single points on a second search's paths with the learned potential PET-MAD and D3(BJ) (145 atoms): 107 s on 4 vCPUs (AMD EPYC).", "search for the lowest product with the learned potential PET-MAD and D3(BJ), 2 runs (143 to 145 atoms): 269 to 372 s each on 16 vCPUs (AMD EPYC).", "first guesses at the step's saddles with the learned potential PET-MAD and D3(BJ) (143 atoms): 495 s on 16 vCPUs (AMD EPYC).", "relaxations with a learned potential, and not DFT (141 atoms): 21 s on one shared H100.", "checks of the proposed structures with the learned potential PET-MAD and D3(BJ) (143 atoms): 55 s on 8 vCPUs (AMD EPYC).", "search for adsorbed complexes with the learned potential PET-MAD and D3(BJ), 2 runs (145 atoms): 481 to 881 s each on 16 vCPUs (AMD EPYC, Intel Xeon).", "single points of a molecule or a capped cluster in HSE06-D3(BJ), ωB97M-V, r²SCAN+rVV10, in a triple-zeta basis, in PySCF, 8 runs (2 to 15 atoms): 6 to 122 s each on 8 vCPUs (AMD EPYC).", "CCSD(T) of a molecule or a capped cluster in a triple-zeta basis, with MP2 in a quadruple-zeta one, in PySCF, 5 runs (2 to 11 atoms): 8 to 71 s each on 8 vCPUs (AMD EPYC).", "CCSD(T) of a molecule or a capped cluster in a triple-zeta basis, with MP2 in a quadruple-zeta one, in PySCF, 3 runs (15 atoms): 243 to 306 s each on 16 vCPUs (AMD EPYC)."]}